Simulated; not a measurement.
{"material": "amorphous SiO₂/largely crystalline HfO₂ with an oxide layer of 50% La and 50% Lu, at 10.9×10¹⁴ cations/cm²", "family": "thinner and thicker dipole layers between amorphous silica and largely crystalline hafnia", "design": {"dopant": "La", "codopant": "Lu", "share": 50, "cations": 12}, "added_cations_1e14_per_cm2": {"La": 5.44, "Lu": 5.44}, "method": "Learned potentials made this structure. NEP89 quenched the two films, and PET-MAD relaxed them, and then, with every mass set to 25 u, melted the middle of the stack at 5000 K, held it at 3200 K for 4.5 ps, cooled it to 1400 K in 9 ps and then to 100 K, and relaxed it. r²SCAN at 500 eV (PAW, Γ point, dipole correction) then relaxed it for up to 12 steps, towards 0.12 eV/Å. Atoms tagged 0 stayed where the potentials put them, and those tagged 2 moved as one body. The undoped stacks' and crystalline oxides' values were calculated beforehand in the DFT code, with the same PAW files. A threshold shift is the vacuum step of a blank, which is the same stack with a layer of HfO₂, less this stack's. The blank's layer has as many cations as this one. What HSE06 adds to the blank is taken from a blank with eight. No cell was tested for whether bonds still join the silica to the hafnia.", "check_against_measurements": "At this dose the method failed its check. With La, Al and Y, mean shifts from the blank were 0.37 V off, where predicting no shift gives 0.29, though the three came out in the measured order. From the stack with no layer, which wasn't the check's zero, they were 0.20 V off. The measured values were interpolated or scaled from other doses, and the other elements and quantities are unchecked at this one. Measured with La alone, in other stacks: −55 mV for each 10¹⁴/cm² (Suarez-Segovia et al., IEEE Electron Device Letters), and −0.35 V from a cap of unknown dose (Sato et al., VLSI Symposium 2008). No measured shift was compared for Lu.", "limits": "There is no silicon channel, gate metal or fixed charge, and the layer was put at the interface by hand. The potentials have no explicit long-range electrostatics. PET-MAD's energies favour large dipoles more than r²SCAN's do, so it probably exaggerates differences between layers. The slab's free faces can set its gap. The melt's height is fixed by an assumed volume for each oxide, which the added thickness mostly repeats.", "note": "This is one small glass. Its step scatters from glass to glass by 0.6 to 1.2 V, depending on the layer, so only the mean of many is a prediction. A state's shares are as the DFT code divides it among the atoms, and another division would give other shares.", "zero_of_the_shifts": "The blank only adds HfO₂ to HfO₂, which should shift nothing, yet its vacuum step lies 0.41 ± 0.05 V from that of the stack with no layer, for an unknown cause. So the zero of these shifts is unsure by about that much, and those from the blank were mostly more negative than the measured ones.", "threshold_shift_of_all_cells_V": {"mean": -0.626, "standard_error": 0.07, "cells": 127, "mean_from_the_stack_with_no_layer": -0.213}, "r2SCAN": {"vacuum_step_hafnia_less_silica_eV": -1.038, "slab_gap_eV": 3.8, "highest_filled_state_shares": {"O": 0.89, "Si": 0.01, "Hf": 0.0, "La": 0.01, "Lu": 0.08}, "lowest_empty_state_shares": {"O": 0.06, "Si": 0.01, "Hf": 0.0, "La": 0.93, "Lu": 0.0}, "threshold_shift_V": -0.415, "largest_force_left_eV_per_angstrom": 0.918, "dopants": {"La": {"effective_coordination_number": 5.86, "oxygen_bond_angstrom": 2.458, "share_of_its_oxygens_on_Si": 0.48, "share_of_its_oxygens_on_Hf": 0.56}, "Lu": {"effective_coordination_number": 5.25, "oxygen_bond_angstrom": 2.199, "share_of_its_oxygens_on_Si": 0.45, "share_of_its_oxygens_on_Hf": 0.45}}, "Si_O_Si_bridges": 39, "oxygens_on_one_Si": 18, "O_O_bonds": 0}, "structure_from_the_learned_potentials": {"cell_angstrom": [10.5, 10.5, 30.0], "elements": "O Si O Si O O Si Si O Si O Si O O O O Si O O O O Si Si O O O Si O O O O O Si O O O O Si O O O O Si O O Si Si Si O O O Si O O Si O O O O O O Si Si O O O O O Si Si Si Si O O O O O Hf O Hf O Hf O O O O Hf O O O Hf O O O Hf Hf O O O O O Hf O O O Hf O O O O O Hf Hf Hf Hf Hf Hf O O Hf O O O O Hf Hf O Hf O O Hf O Hf O O O O Hf Hf Hf O O O O O O O La Lu O O O Lu Lu La Lu O Lu Lu O O La O La La O O La O O O O O O", "tags": "110001111000001110101000011001101010100010010100000011001001111111111100121211121111221212211211111221221222122112122122212212122222111122121211111111111111111111111111111111", "positions_angstrom": [[10.461, 8.522, 10.819], [0.606, 3.935, 12.611], [5.775, 4.204, 5.272], [0.482, 7.724, 5.915], [7.397, 4.171, 7.281], [2.829, 3.534, 9.651], [5.843, 0.888, 9.872], [5.22, 1.517, 15.37], [10.39, 5.1, 13.473], [7.151, 4.893, 5.835], [1.87, 5.605, 8.15], [2.647, 4.184, 8.161], [4.549, 8.046, 6.173], [10.038, 4.964, 7.146], [6.018, 6.368, 10.881], [3.685, 5.867, 10.102], [5.043, 6.724, 9.675], [0.224, 9.252, 5.37], [8.077, 7.827, 9.537], [6.677, 8.81, 7.286], [6.638, 2.267, 9.308], [1.114, 0.074, 5.823], [10.056, 5.0, 5.515], [2.691, 8.866, 8.076], [0.391, 0.531, 7.191], [4.39, 3.87, 11.863], [3.256, 4.513, 10.901], [0.072, 7.45, 7.49], [1.223, 1.496, 5.042], [10.167, 6.127, 9.639], [8.8, 6.652, 11.766], [8.544, 4.627, 5.011], [3.52, 9.457, 9.363], [0.797, 4.043, 5.035], [1.838, 8.948, 12.814], [3.434, 2.932, 5.326], [6.865, 10.165, 9.593], [5.918, 7.465, 6.804], [4.088, 4.281, 7.425], [10.306, 6.548, 5.033], [0.535, 0.487, 11.796], [8.363, 1.619, 7.376], [0.286, 5.98, 8.171], [1.908, 4.557, 11.827], [2.669, 10.062, 5.876], [3.191, 8.977, 13.783], [9.507, 0.617, 7.999], [7.537, 9.067, 8.631], [5.611, 6.534, 8.096], [2.092, 7.518, 5.863], [8.942, 9.605, 8.103], [4.738, 3.371, 6.229], [10.213, 3.047, 11.486], [9.785, 1.198, 9.53], [7.131, 2.637, 7.766], [1.788, 3.089, 7.288], [6.919, 8.173, 13.485], [5.706, 2.26, 6.999], [6.842, 6.506, 5.867], [9.673, 8.729, 14.139], [4.398, 0.353, 9.231], [9.863, 1.462, 11.117], [10.218, 9.063, 15.602], [4.568, 8.3, 9.804], [2.783, 9.446, 15.271], [2.36, 9.78, 10.448], [5.649, 1.179, 11.438], [1.865, 9.123, 17.972], [1.122, 9.45, 11.46], [9.35, 7.311, 10.449], [1.808, 2.898, 5.651], [3.081, 8.616, 6.51], [0.263, 0.114, 15.628], [1.971, 8.981, 24.985], [5.908, 2.468, 20.41], [5.471, 8.979, 24.981], [5.777, 7.742, 20.642], [0.166, 6.194, 20.648], [9.044, 9.006, 16.828], [3.722, 2.582, 24.548], [3.196, 8.376, 20.355], [4.91, 9.249, 19.43], [8.461, 9.724, 21.189], [2.403, 2.798, 20.899], [3.724, 4.051, 23.157], [7.223, 4.05, 23.166], [3.946, 3.667, 16.801], [1.98, 6.538, 24.93], [0.242, 8.117, 20.384], [0.22, 4.054, 23.169], [7.22, 2.577, 24.552], [8.862, 5.919, 21.356], [8.375, 7.341, 19.163], [8.97, 6.537, 24.937], [4.061, 1.624, 20.731], [0.574, 1.889, 20.968], [0.52, 5.977, 18.567], [7.983, 0.38, 14.95], [2.032, 5.599, 21.238], [1.974, 3.73, 24.977], [7.225, 1.325, 22.966], [5.633, 4.326, 19.407], [3.729, 6.58, 22.971], [0.213, 1.328, 22.971], [3.797, 5.655, 19.185], [5.474, 5.169, 23.454], [0.218, 9.3, 23.172], [7.224, 6.578, 22.975], [3.63, 0.369, 19.235], [3.72, 9.299, 23.165], [8.969, 3.729, 24.985], [7.759, 7.765, 20.994], [9.63, 7.16, 17.635], [3.722, 7.831, 24.558], [3.934, 6.604, 20.908], [0.221, 7.833, 24.565], [8.971, 5.17, 23.461], [1.932, 0.261, 21.417], [5.472, 1.286, 24.917], [7.221, 7.83, 24.562], [3.72, 1.325, 22.966], [9.011, 2.005, 20.782], [7.223, 9.297, 23.167], [5.472, 6.535, 24.931], [1.541, 9.498, 19.864], [0.219, 2.582, 24.555], [5.426, 0.077, 21.281], [5.472, 10.413, 23.448], [0.223, 6.58, 22.98], [8.969, 8.981, 24.989], [1.969, 10.417, 23.454], [5.468, 3.728, 24.978], [9.061, 3.084, 18.901], [5.461, 4.887, 17.345], [1.981, 3.152, 17.361], [7.586, 4.339, 18.856], [1.969, 1.29, 24.922], [8.969, 10.417, 23.455], [7.352, 0.832, 20.468], [1.974, 5.17, 23.455], [6.73, 9.945, 19.047], [8.967, 1.287, 24.928], [2.937, 5.137, 15.92], [5.378, 5.164, 21.258], [7.988, 1.455, 18.477], [4.784, 8.425, 17.71], [9.573, 3.354, 17.004], [3.111, 7.486, 16.617], [2.167, 4.202, 19.302], [8.494, 3.049, 14.217], [5.581, 10.487, 15.66], [3.635, 1.988, 15.397], [6.534, 10.221, 13.532], [5.612, 6.704, 12.926], [0.662, 4.467, 15.737], [9.626, 1.261, 14.096], [1.092, 2.801, 13.715], [8.747, 6.851, 13.79], [7.425, 10.466, 17.027], [0.582, 7.758, 16.153], [8.573, 1.162, 12.069], [7.446, 4.256, 16.109], [0.66, 0.848, 19.262], [3.582, 1.757, 12.652], [7.18, 3.368, 12.454], [3.862, 7.504, 13.888], [6.885, 5.301, 13.86], [2.098, 0.651, 17.006], [4.233, 10.074, 13.137], [5.818, 2.488, 16.495], [8.976, 6.065, 16.125], [5.679, 1.95, 13.858], [0.159, 3.8, 20.036], [4.077, 3.102, 18.831]]}, "structure_after_r2SCAN": {"cell_angstrom": [10.5, 10.5, 30.0], "elements": "O Si O Si O O Si Si O Si O Si O O O O Si O O O O Si Si O O O Si O O O O O Si O O O O Si O O O O Si O O Si Si Si O O O Si O O Si O O O O O O Si Si O O O O O Si Si Si Si O O O O O Hf O Hf O Hf O O O O Hf O O O Hf O O O Hf Hf O O O O O Hf O O O Hf O O O O O Hf Hf Hf Hf Hf Hf O O Hf O O O O Hf Hf O Hf O O Hf O Hf O O O O Hf Hf Hf O O O O O O O La Lu O O O Lu Lu La Lu O Lu Lu O O La O La La O O La O O O O O O", "tags": "110001111000001110101000011001101010100010010100000011001001111111111100121211121111221212211211111221221222122112122122212212122222111122121211111111111111111111111111111111", "positions_angstrom": [[10.402, 8.512, 10.706], [0.507, 3.914, 12.517], [5.775, 4.204, 5.272], [0.482, 7.724, 5.915], [7.397, 4.171, 7.281], [2.812, 3.516, 9.628], [5.829, 0.883, 9.81], [5.154, 1.565, 15.135], [10.31, 5.106, 13.355], [7.151, 4.893, 5.835], [1.87, 5.605, 8.15], [2.647, 4.184, 8.161], [4.549, 8.046, 6.173], [10.038, 4.964, 7.146], [6.01, 6.209, 10.78], [3.622, 5.878, 10.092], [5.008, 6.682, 9.645], [0.224, 9.252, 5.37], [8.04, 7.791, 9.48], [6.677, 8.81, 7.286], [6.632, 2.281, 9.293], [1.114, 0.074, 5.823], [10.056, 5.0, 5.515], [2.691, 8.866, 8.076], [0.391, 0.531, 7.191], [4.326, 3.826, 11.79], [3.191, 4.514, 10.875], [0.072, 7.45, 7.49], [1.223, 1.496, 5.042], [10.145, 6.086, 9.619], [8.708, 6.575, 11.648], [8.544, 4.627, 5.011], [3.523, 9.443, 9.357], [0.797, 4.043, 5.035], [1.806, 8.831, 12.645], [3.434, 2.932, 5.326], [6.866, 10.162, 9.596], [5.918, 7.465, 6.804], [4.088, 4.281, 7.425], [10.306, 6.548, 5.033], [0.528, 0.462, 11.699], [8.363, 1.619, 7.376], [0.286, 5.98, 8.171], [1.823, 4.544, 11.75], [2.669, 10.062, 5.876], [3.165, 8.986, 13.569], [9.507, 0.617, 7.999], [7.537, 9.067, 8.631], [5.611, 6.534, 8.096], [2.092, 7.518, 5.863], [8.942, 9.605, 8.103], [4.738, 3.371, 6.229], [10.132, 3.022, 11.412], [9.72, 1.185, 9.537], [7.131, 2.637, 7.766], [1.788, 3.089, 7.288], [6.919, 8.326, 13.314], [5.706, 2.26, 6.999], [6.842, 6.506, 5.867], [9.719, 8.568, 13.932], [4.413, 0.321, 9.154], [9.786, 1.411, 11.152], [10.216, 8.955, 15.39], [4.558, 8.27, 9.829], [2.742, 9.495, 15.03], [2.331, 9.801, 10.376], [5.624, 1.214, 11.348], [2.047, 9.1, 17.675], [1.066, 9.436, 11.355], [9.314, 7.281, 10.39], [1.808, 2.898, 5.651], [3.081, 8.616, 6.51], [0.207, 0.002, 15.472], [1.821, 8.819, 24.51], [5.981, 2.321, 19.995], [5.321, 8.817, 24.506], [5.538, 7.6, 20.294], [-0.041, 5.798, 20.132], [8.966, 8.84, 16.552], [3.572, 2.419, 24.073], [3.011, 8.32, 19.98], [4.759, 9.186, 19.117], [8.507, 9.544, 20.837], [2.283, 2.619, 20.492], [3.574, 3.889, 22.682], [7.073, 3.888, 22.691], [3.905, 3.739, 16.536], [1.83, 6.376, 24.455], [0.027, 7.728, 19.515], [0.071, 3.892, 22.694], [7.071, 2.415, 24.077], [8.67, 5.79, 20.864], [8.024, 7.064, 18.671], [8.821, 6.375, 24.462], [4.051, 1.633, 20.291], [0.476, 1.709, 20.529], [0.327, 5.589, 18.054], [7.893, 0.325, 14.883], [1.851, 5.432, 20.803], [1.825, 3.568, 24.502], [7.075, 1.163, 22.491], [5.84, 4.15, 19.024], [3.58, 6.417, 22.496], [0.064, 1.166, 22.496], [3.406, 5.782, 18.584], [5.324, 5.006, 22.979], [0.069, 9.137, 22.697], [7.074, 6.415, 22.5], [3.705, 0.435, 18.789], [3.57, 9.137, 22.69], [8.819, 3.566, 24.51], [7.552, 7.676, 20.484], [9.529, 7.06, 17.4], [3.573, 7.668, 24.083], [3.736, 6.482, 20.39], [0.071, 7.671, 24.09], [8.821, 5.007, 22.986], [1.691, 0.031, 20.929], [5.323, 1.123, 24.442], [7.072, 7.667, 24.087], [3.57, 1.162, 22.491], [8.938, 1.778, 20.271], [7.074, 9.135, 22.692], [5.323, 6.373, 24.456], [1.258, 9.274, 19.411], [0.07, 2.419, 24.08], [5.291, -0.013, 20.845], [5.322, 10.251, 22.973], [0.073, 6.418, 22.505], [8.819, 8.818, 24.514], [1.82, 10.254, 22.979], [5.319, 3.565, 24.503], [9.131, 2.528, 18.229], [5.463, 4.925, 17.153], [1.969, 3.162, 17.023], [7.736, 3.904, 18.304], [1.82, 1.127, 24.447], [8.82, 10.255, 22.98], [7.294, 0.636, 20.079], [1.824, 5.008, 22.98], [6.772, 9.508, 18.951], [8.818, 1.124, 24.454], [2.979, 5.167, 15.557], [5.208, 5.022, 20.729], [7.798, 1.073, 18.022], [5.017, 8.626, 17.252], [9.595, 2.774, 16.252], [3.217, 7.479, 16.33], [2.082, 4.094, 18.944], [8.146, 3.175, 13.878], [5.432, 10.523, 15.378], [3.565, 2.038, 15.116], [6.668, 10.418, 13.182], [5.582, 6.904, 12.76], [0.666, 4.664, 15.576], [9.452, 1.576, 14.446], [0.982, 2.815, 13.645], [8.667, 6.798, 13.662], [7.057, 9.935, 16.729], [0.608, 7.675, 16.006], [8.507, 1.093, 12.091], [7.336, 4.261, 15.762], [0.468, 0.727, 18.754], [3.439, 1.716, 12.524], [6.91, 3.534, 12.122], [3.824, 7.52, 13.787], [6.695, 5.443, 13.71], [2.088, 0.654, 16.658], [4.196, 10.037, 12.857], [5.684, 2.551, 16.284], [8.951, 5.938, 15.823], [5.622, 2.004, 13.647], [0.007, 3.587, 19.566], [4.083, 3.165, 18.61]]}, "run_times": ["melt and quench of 2 cells with the learned potential PET-MAD, 64 runs (174 atoms): 2,757 to 5,370 s each on 4 vCPUs (AMD EPYC, Intel Xeon).", "r²SCAN relaxation, 128 runs (174 atoms): 119 to 1,285 s each on 16 vCPUs (AMD EPYC, Intel Xeon).", "HSE06 single point, 3 runs (174 atoms): 583 to 1,109 s each on 16 vCPUs (AMD EPYC, Intel Xeon)."]}